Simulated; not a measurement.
{"reaction": "HfCpMe3 → HfCpMe2 + Me", "what": "Loss of Me from (cyclopentadienyl)trimethylhafnium as a radical, in the gas", "ligands": {"Cp": "cyclopentadienyl", "Me": "methyl"}, "about": "Each species is calculated as one uncharged molecule in vacuum, in its lowest form found, whatever its form in a real solid, liquid or vapour. Molecules are chosen to fill series, and some have never been made.", "series": ["Loss of Me from MCpMe3 as a radical, in the gas", "Loss of X from HfCpX3 as a radical, in the gas", "Loss of Me from HfMe3Z as a radical, in the gas", "Loss of Me from HfMeₙCp₄₋ₙ as a radical, in the gas"], "method": {"program": "The DFT code, in Gaussian basis sets, with all electrons and scalar relativity (X2C).", "structures": "Shapes, conformers and spins were searched with the learned potential OrbMol-v2. The lowest few of each spin were then relaxed in PBE0-D3(BJ), which also gave the harmonic vibrations. That used x2c-TZVPPall on C and H, and the energies' basis on other atoms.", "energies": "Single points on those structures, each with a search for lower electronic states, in x2c-TZVPPall (quadruple zeta from K on) with added diffuse functions, and with no counterpoise correction. Open shells are unrestricted, and so is a singlet where that lowers it. Each species has the spin that is lowest in ωB97M-V, which is the main method. ωB97M(2) is a double hybrid. Its second-order term can fail badly for a partly filled d shell, above all in the first row.", "CCSD(T)": "On restricted Hartree–Fock orbitals, in x2c-TZVPPall, plus MP2's change on going to x2c-QZVPPall with added diffuse functions. Hf to Hg instead have cc-pwCVTZ-PP and cc-pwCVQZ-PP, with core potentials. The valence is correlated, with any shells just under it, and the rest is frozen. It isn't extrapolated to a complete basis.", "thermal_terms": "An ideal gas at 1 bar, of rigid rotors with PBE0-D3(BJ)'s unscaled harmonic vibrations. The entropy of modes under about 100 cm⁻¹ is damped by Grimme's formula. Only one conformer counts, so entropies and free energies of floppy molecules are rough. All the methods share these terms, and the spin–orbit shift.", "charges_and_bond_orders": "Intrinsic charges and spin populations come from the DFT code's own form of intrinsic atomic orbitals, and bond orders are Wiberg–Mayer indices in similar orbitals.", "spin_orbit_coupling": "Its shift is that of self-consistent two-component PBE0, in a triple-zeta basis with spin–orbit core potentials on heavy atoms. A light degenerate radical has its first-order lowering instead, and a free F, Cl or Br atom has its hydride's shift plus that lowering (an atom's from the DFT code's built-in PBE atom)."}, "check_against_measurements": "This reaction counts as unchecked, as the check had too few cases like it. On 30 measured transition metals' bond enthalpies (nearly all to F, Cl or methyl, and none of them to Zr or Hf), ωB97M-V is off by a mean of 18 kJ/mol (4.8%), and passes the marks that were set beforehand.", "check_of_the_search": "Of 139 random reactions that were searched again, with 2.5 times the effort and other random starts, 0 of 263 species and 2 of 32 saddles came out over 4 kJ/mol lower. The largest fall in a barrier was 41 kJ/mol (13%). The reaction enthalpies moved by a mean of 0.1 kJ/mol (0.04%). That leaves out 1 whose repeat hadn't ended.", "products_less_reactants": {"enthalpy_at_298_K_kJ_per_mol": {"ωB97M-V": 332.3, "PBE0-D3(BJ)": 318.6, "r²SCAN-D4": 307.8, "ωB97M(2)": 332.8, "CCSD(T)": 326.2}, "agreement": "The 5 values agree on its sign. They span 25 kJ/mol, or 8% of ωB97M-V's.", "its_parts_kJ_per_mol": {"ωB97M-V electronic energy": 343.9, "spin–orbit shift": -0.3, "PBE0-D3(BJ) zero-point energy": -16.0, "heating to 298 K": 4.7}, "PBE0-D3(BJ)_entropy_at_298_K_J_per_mol_K": 158, "ωB97M-V_Gibbs_energy_at_1_bar_kJ_per_mol": {"298 K": 285, "500 K": 254, "700 K": 224}, "D3(BJ)_dispersion's_part_of_PBE0's_value_kJ_per_mol": 11.8}, "the_broken_bond_in_PBE0-D3(BJ)": {"ligand": "Me", "distances_Å": {"Hf–C": 2.213}, "bond_order": 0.84, "relaxed_force_constant_N_per_m": 187, "ligand's_intrinsic_charge_e": -0.4, "ligand's_Bader_charge_e": -0.58, "electronic_energy_to_part_the_unrelaxed_fragments_kJ_per_mol": 384, "their_relaxation_afterwards_kJ_per_mol": {"the rest": -13, "the ligand": -40}}, "ceilings_on_the_rate": {"method": "A rough ceiling, as no path was searched: the equilibrium constant, times the rate at which the two products would rejoin if every collision of hard spheres 5 Å across did so, and at most kT/h. A barrier to rejoining, a change of spin or the need to line up makes the real rate lower, perhaps by powers of ten. It's the forward rate alone, in the high-pressure limit, so a small molecule at a reactor's pressure can be far slower, and a surface far faster. The rates aren't checked against measurements, and an error of 10 kJ/mol changes one 8-fold at 300 °C. The methods share their entropies, whose error can be tenfold too, and isn't in the spread.", "200 °C": {"log10_of_the_rate_per_s": {"ωB97M-V": -18.5, "PBE0-D3(BJ)": -17.0, "r²SCAN-D4": -15.8, "ωB97M(2)": -18.5, "CCSD(T)": -17.8}, "spread_across_methods_in_powers_of_ten": 2.8, "in_ωB97M-V": {"set_by": "the products' parting", "ΔH_kJ_per_mol": 332, "log10_of_the_prefactor_of_exp(−ΔH/RT)_per_s": 18.1}}, "300 °C": {"log10_of_the_rate_per_s": {"ωB97M-V": -12.2, "PBE0-D3(BJ)": -10.9, "r²SCAN-D4": -9.9, "ωB97M(2)": -12.2, "CCSD(T)": -11.6}, "spread_across_methods_in_powers_of_ten": 2.3, "in_ωB97M-V": {"set_by": "the products' parting", "ΔH_kJ_per_mol": 331, "log10_of_the_prefactor_of_exp(−ΔH/RT)_per_s": 18.0}}, "400 °C": {"log10_of_the_rate_per_s": {"ωB97M-V": -7.7, "PBE0-D3(BJ)": -6.7, "r²SCAN-D4": -5.8, "ωB97M(2)": -7.8, "CCSD(T)": -7.3}, "spread_across_methods_in_powers_of_ten": 1.9, "in_ωB97M-V": {"set_by": "the products' parting", "ΔH_kJ_per_mol": 330, "log10_of_the_prefactor_of_exp(−ΔH/RT)_per_s": 17.9}}}, "species": [{"species": "HfCpMe3", "name": "(cyclopentadienyl)trimethylhafnium", "formula": "C8H14Hf", "spin": "singlet", "starts_relaxed": {"by the learned potential": 24, "by DFT, until clearly higher": 1}, "in_PBE0-D3(BJ)": {"bonds_to_the_centre": [{"ligand": "Cp", "count": 1, "binds": "by 5 of its 5 possible donor atoms", "distances_Å": {"Hf–C": [2.507, 2.508, 2.509, 2.51, 2.512]}, "sum_of_those_bonds'_orders": 1.18, "ligand's_intrinsic_charge_e": -0.3}, {"ligand": "Me", "count": 3, "distances_Å": {"Hf–C": 2.213}, "bond_order": 0.84, "relaxed_force_constant_N_per_m": 187, "ligand's_intrinsic_charge_e": -0.4}], "angles_degrees": {"C–Hf–C": [105], "C–Hf–Cp": [114]}, "centre's_charge_e": {"intrinsic": 1.48, "Bader": 2.28}, "dipole_moment_D": 1.33, "highest_filled_level_eV": -7.08, "orbital_gap_eV": 6.47, "zero_point_energy_kJ_per_mol": 489.0, "entropy_at_298_K_J_per_mol_K": 486, "strongest_harmonic_infrared_bands_[cm⁻¹,km/mol]": [[498, 116], [522, 49], [825, 174], [1172, 98], [3077, 43]], "atoms_Å": "Hf 0.000 0.000 0.000; C -0.649 -0.731 -2.310; C -1.587 -1.315 -1.432; C -0.903 -2.252 -0.630; C 0.455 -2.253 -1.012; C 0.610 -1.310 -2.050; H -0.852 0.036 -3.041; H -2.637 -1.077 -1.371; H -1.339 -2.848 0.158; H 1.237 -2.856 -0.578; H 1.536 -1.056 -2.545; C 1.515 -0.579 1.506; H 2.507 -0.772 1.084; H 1.623 0.261 2.207; H 1.241 -1.458 2.100; C -1.777 0.607 1.169; H -1.441 1.332 1.924; H -2.265 -0.213 1.706; H -2.548 1.104 0.571; C 0.761 1.881 -0.880; H 0.972 2.573 -0.052; H 0.044 2.382 -1.540; H 1.692 1.764 -1.445"}}, {"species": "HfCpMe2", "name": "(cyclopentadienyl)dimethylhafnium", "formula": "C7H11Hf", "spin": "doublet", "⟨S²⟩_in_ωB97M-V": 0.752, "starts_relaxed": {"by the learned potential": 24, "by DFT, until clearly higher": 2}, "in_PBE0-D3(BJ)": {"bonds_to_the_centre": [{"ligand": "Cp", "count": 1, "binds": "by 5 of its 5 possible donor atoms", "distances_Å": {"Hf–C": [2.437, 2.458, 2.466, 2.549, 2.552]}, "sum_of_those_bonds'_orders": 1.29, "ligand's_intrinsic_charge_e": -0.35}, {"ligand": "Me", "count": 2, "distances_Å": {"Hf–C": 2.215}, "bond_order": 0.83, "relaxed_force_constant_N_per_m": 183, "ligand's_intrinsic_charge_e": -0.42}], "angles_degrees": {"C–Hf–C": [115], "C–Hf–Cp": [116, 130]}, "centre's_charge_e": {"intrinsic": 1.21, "Bader": 1.86}, "centre's_intrinsic_spin_population": 0.96, "dipole_moment_D": 1.23, "highest_filled_level_eV": -4.51, "orbital_gap_eV": 3.18, "zero_point_energy_kJ_per_mol": 394.8, "entropy_at_298_K_J_per_mol_K": 449, "strongest_harmonic_infrared_bands_[cm⁻¹,km/mol]": [[487, 50], [524, 37], [800, 54], [818, 64], [1160, 96]], "atoms_Å": "Hf 0.000 0.000 0.000; C -2.235 0.738 -0.738; C -1.585 1.955 -0.424; C -1.310 1.969 0.949; C -1.784 0.759 1.511; C -2.391 0.013 0.469; H -2.602 0.447 -1.710; H -1.306 2.721 -1.132; H -0.785 2.747 1.481; H -1.752 0.488 2.555; H -2.858 -0.955 0.572; C 1.801 1.254 -0.302; H 2.674 0.605 -0.455; H 2.026 1.905 0.550; H 1.721 1.901 -1.183; C 0.385 -2.186 -0.026; H 0.113 -2.672 0.920; H -0.182 -2.694 -0.817; H 1.445 -2.408 -0.204"}}, {"species": "Me", "name": "methyl radical", "formula": "CH3", "smiles": "[CH3]", "spin": "doublet", "⟨S²⟩_in_ωB97M-V": 0.753}], "run_times": ["search over shapes, conformers and spins, with the learned potential OrbMol-v2, 3 runs (4 to 23 atoms): 14 to 135 s each on 4 vCPUs (AMD EPYC).", "PBE0-D3(BJ) relaxations and vibrations, in the DFT code, 2 runs (19 to 23 atoms): 347 to 636 s each on 8 vCPUs (AMD EPYC).", "single points in four functionals, with PBE0's charges and bond orders, in the DFT code, 2 runs (19 to 23 atoms): 262 to 320 s each on 8 vCPUs (AMD EPYC).", "PBE0-D3(BJ) relaxations and vibrations, in the DFT code (4 atoms): 14 s on 4 vCPUs (Intel Xeon).", "single points in four functionals, with PBE0's charges and bond orders, in the DFT code (4 atoms): 15 s on 4 vCPUs (AMD EPYC).", "PBE0 single points without and with spin–orbit coupling, in the DFT code, 2 runs (19 to 23 atoms): 21 to 72 s each on 8 vCPUs (AMD EPYC).", "CCSD(T) in a triple-zeta basis, and MP2 in a quadruple-zeta one, in the DFT code (23 atoms): 724 s on 32 vCPUs (AMD EPYC).", "CCSD(T) in a triple-zeta basis, and MP2 in a quadruple-zeta one, in the DFT code (19 atoms): 47 s on one H200.", "PBE0 single points without and with spin–orbit coupling, in the DFT code (4 atoms): 3 s on 4 vCPUs (AMD EPYC).", "CCSD(T) in a triple-zeta basis, and MP2 in a quadruple-zeta one, in the DFT code (4 atoms): 4 s on 4 vCPUs (AMD EPYC).", "PBE0-D3(BJ) single points of the two unrelaxed fragments, in the DFT code (19 atoms): 16 s on 8 vCPUs (AMD EPYC)."]}